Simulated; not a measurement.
{"formula": "SrAgGa", "space_group": "P6_3/mmc", "property": "relaxed structure and formation energy", "method": {"name": "r²SCAN", "program": "dft", "known_error": "On alloys and other crystals with few anions or none in our tests, it missed measured formation enthalpies by 0.05 eV per atom and volumes by 1.5% on average. Its competing phases and elements may have used any of our builds. Put on one zero, their energies agreed within 0.13 meV per atom in nine of ten, but about one magnetic run in fifty ended in another state."}, "notes": ["A learned potential took the relaxation's first steps, and DFT finished it. No distortion of lower symmetry was looked for, except any that an order of spins or orbitals brings, so the crystal may be unstable against one.", "The hull is built from a list of measured and predicted phases of these elements, in the same method. Most of those were relaxed by a learned potential and then loosely by DFT, which in a few left the potential's cell as it was.", "In our tests the cohesive energies of 22 transition metals missed by 0.4 eV per atom on average, and a compound carries its elements' errors in proportion.", "The states at the Fermi level are averaged over about 0.1 eV.", "The formation energy is relative to fcc Sr (ferromagnetic in r²SCAN, unlike the real metal; the moments lower that metal by about 8 meV per Sr atom), fcc Ag and α-Ga."], "structure": {"cell": {"a": 4.622, "c": 8.393}, "sites": [["Sr", "2a", 0, 0, 0], ["Ag", "2c", "1/3", "2/3", 0.25], ["Ga", "2d", "1/3", "2/3", 0.75]], "relaxed_in": "r²SCAN", "before_relaxation": {"source": "a calculated one from the Alexandria database", "space_group": "P6_3/mmc", "cell": {"a": 4.675, "c": 8.389}, "sites": [["Sr", "2a", 0, 0, 0], ["Ag", "2c", "1/3", "2/3", 0.25], ["Ga", "2d", "1/3", "2/3", 0.75]]}}, "values": {"formation_energy_eV_per_atom": -0.359, "energy_above_hull_meV_per_atom": 85, "cohesive_energy_eV_per_atom": 2.86, "band_gap_eV": 0.0, "states_at_fermi_level_per_eV_per_atom": 0.67, "unenhanced_sommerfeld_coefficient_mJ_per_K2_per_mol_of_atoms": 1.58, "density_g_per_cm3": 5.67, "volume_Å3_per_atom": 25.88, "magnetic_order": "none", "dimensions_of_bonding": 3, "is_polar": false, "nearest_neighbours_Å": {"Ag–Ga": 2.67, "Sr–Ag": 3.39}, "neighbours": {"Sr": "6 Ag at 3.39 Å and 6 Ga at 3.39 Å", "Ag": "3 Ga at 2.67 Å and 6 Sr at 3.39 Å", "Ga": "3 Ag at 2.67 Å and 6 Sr at 3.39 Å"}, "lowest_mixture_of_other_formulas": [{"formula": "SrAg2", "space_group": "Imma", "share_of_atoms": 0.5, "formation_energy_eV_per_atom": -0.287, "structure_is_from": "the Materials Project"}, {"formula": "SrGa2", "space_group": "P6/mmm", "share_of_atoms": 0.5, "formation_energy_eV_per_atom": -0.602, "structure_is_from": "the Materials Project"}], "energy_above_that_mixture_meV_per_atom": 85}, "notes_on_the_results": {"notes": ["Another structure of this formula, one from Alexandria in space group C2/m, lies 42 meV per atom below the crystal. That structure has a formation energy of −0.401 eV per atom and 24.6 Å³ per atom, and is listed with 6 atoms in its primitive cell. On its own mesh of k-points, that structure's gap is zero in r²SCAN.", "No lower state came from starting with parallel or opposed spins."]}, "run_times": {"relaxation_and_ground_state": ["The learned potential PET-MAD, first guess at the structure, which DFT may not use (6 atoms): 12 s on 4 vCPUs (Intel Xeon).", "r²SCAN single point, 8 runs (6 atoms): from 8 s (75 k-points, spin-polarised) to 18 s (726 k-points) on 4 vCPUs (Intel Xeon), summing to 99 s.", "r²SCAN single point, 3 runs (12 atoms, spin-polarised, light settings): from 5 s (192 k-points) to 19 s (160 k-points) on 16 vCPUs, summing to 30 s.", "r²SCAN relaxation (6 atoms, 320 k-points, 8 steps): 18 s on 4 vCPUs (Intel Xeon).", "r²SCAN relaxation (6 atoms, 726 k-points, 5 steps): 8 s on 16 vCPUs (Intel Xeon).", "r²SCAN single point with band energies (6 atoms, 405 k-points, bands at 128 k-points): 13 s on 4 vCPUs (Intel Xeon).", "Together these used 20 vCPU-minutes."]}}